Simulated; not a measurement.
{"formula": "BaPtZn2Ge", "space_group": "I4mm", "property": "plasma frequency and Fermi velocity", "method": {"name": "r²SCAN", "program": "The DFT code and BoltzTraP2 26.3.1", "known_error": "In our tests on 28 metals, its plasma frequencies missed the measured ones by 13% in the median and were mostly too high, most of all in the magnets Fe and FeSn, at 1.7 and 2.6 times the measured."}, "notes": ["BoltzTraP2 interpolated the bands from 180 irreducible k-points. The sums over the Fermi surface are at 300 K, without spin–orbit coupling. The plasma frequency is Drude's, unscreened. All electrons are taken to have one mean free path λ, which isn't calculated. Correlations that make electrons heavier are left out."], "values": {"plasma_frequency_eV": 4.39, "rms_fermi_velocity_1e5_m_per_s": 6.45, "resistivity_times_mean_free_path_1e-16_ohm_m2": 18.6, "lowest_plasma_frequency_eV": 4.04, "highest_plasma_frequency_eV": 5.03, "resistivity_times_mean_free_path_along_best_axis_1e-16_ohm_m2": 18.6, "resistivity_times_mean_free_path_along_worst_axis_1e-16_ohm_m2": 18.7}, "structure": {"cell": {"a": 4.476, "c": 10.562}, "sites": [["Ba", "2a", 0, 0, 0], ["Pt", "2a", 0, 0, 0.3783], ["Zn", "4b", 0, 0.5, 0.2501], ["Ge", "2a", 0, 0, 0.6191]], "relaxed_in": "r²SCAN", "starting_structure": "a calculated one from the Open Quantum Materials Database"}, "ground_state": {"method": "r²SCAN", "program": "dft", "energy_above_hull_meV_per_atom": 76, "magnetic_order": "none"}, "notes_on_the_results": {"notes": ["The plasma frequency is 4.04 eV in the ab plane and 5.03 along c, with a root mean square of 4.39. On their own k-mesh, these sums have 0.38 states per eV and atom at the Fermi level.", "The resistivity times λ is 18.6 × 10⁻¹⁶ Ω m² in the ab plane and 18.7 along c, with a harmonic mean of 18.6."]}, "run_times": {"this_property": ["r²SCAN single point with band energies, 3 runs (5 atoms, 400 k-points): from 16 s (bands at 89 k-points) to 32 s (bands at 320 k-points) on 4 vCPUs, summing to 75 s.", "BoltzTraP2, band interpolation and Boltzmann transport, 2 runs (5 atoms, 4 bands): 10 s (89 irreducible k-points) and 11 s (180 irreducible k-points) on 4 vCPUs (AMD EPYC).", "Together these used 6.4 vCPU-minutes."]}}